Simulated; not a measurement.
{"formula": "ZnS", "space_group": "F-43m", "property": "a first look at the mean thermal expansion and, from orthorhombic up, each axis's", "method": {"name": "quasi-harmonic phonons in a learned potential, starting from the crystal as relaxed in r²SCAN", "program": "the learned potential PET-MAD", "settings": {"potential": "PET-MAD"}, "run_in": "PET-MAD", "by_quantity": ["bulk modulus: PET-MAD, Reuss's bound at 300 K, on a structure that the potential relaxed and DFT didn't", "Grüneisen parameter, linear thermal expansion: PET-MAD, quasi-harmonic to first order, on a structure that the potential relaxed and DFT didn't, at 300 K", "heat capacity: PET-MAD, quasi-harmonic to first order, at constant pressure, on a structure that the potential relaxed and DFT didn't, at 300 K", "mean linear thermal expansion: PET-MAD, quasi-harmonic to first order, on a structure that the potential relaxed and DFT didn't"], "in_general": "The potential, not DFT, relaxes the crystal, whose phonons are calculated with it pulled and pushed. Grüneisen's relation gives the expansion, at the volume of 0 K. A potential's phonons can change erratically with strain. Which axis expands most is often wrong. The potential gives the forces and stresses. Our own scripts relax the crystal and take its compliance and force constants by finite differences, phonopy interpolates those, and the scripts sum over the modes.", "caveats": ["This first-order formula was chosen here over the full quasi-harmonic one because it matched measured expansions better, and this crystal may have been among those compared."]}, "structure": {"cell": {"a": 5.39}, "sites": [["Zn", "4a", 0, 0, 0], ["S", "4c", 0.25, 0.25, 0.25]], "relaxed_in": "r²SCAN", "starting_structure": "a measured one from the Crystallography Open Database"}, "values": {"mean_linear_thermal_expansion_at_300_K_by_a_learned_potential_in_10⁻⁶/K": 7.4, "mean_linear_thermal_expansion_from_300_to_1000_K_by_a_learned_potential_in_10⁻⁶/K": 8.2, "mean_Grüneisen_parameter_at_300_K_by_a_learned_potential": 0.86, "thermal_pressure_coefficient_at_300_K_by_a_learned_potential_in_MPa/K": 1.63, "Reuss_bulk_modulus_at_300_K_by_a_learned_potential_in_GPa": "73.1 (and 75.5 at 0 K without vibrations)", "heat_capacity_at_constant_pressure_at_300_K_by_a_learned_potential_in_J/(K·mol_of_atoms)": 22.7, "thermal_expansion_along_a_at_300_K_by_a_learned_potential_in_10⁻⁶/K": 7.4, "thermal_expansion_along_b_at_300_K_by_a_learned_potential_in_10⁻⁶/K": 7.4, "thermal_expansion_along_c_at_300_K_by_a_learned_potential_in_10⁻⁶/K": 7.4}, "notes_on_the_results": {"notes": ["Thermal expansion, quasi-harmonic to first order, in the learned potential PET-MAD, which learned r²SCAN. The potential itself relaxed the crystal, to 19.57 Å³ per atom, and every value here is for that structure, which DFT didn't relax. The phonons are on a dense mesh, with the crystal pulled and pushed a little. It leaves out electrons, spins, defects, melting and other changes of phase, and any anharmonicity beyond the modes' shift with strain.", "At 300 K the mean linear coefficient is 7.4 × 10⁻⁶/K. The mean coefficient is 2.4 at 100 K, 6.1 at 200 K, 7.9 at 400 K, 8.1 at 500 K, 8.4 at 700 K, 8.5 at 1000 K and 8.6 at 1300 K, and averages 8.2 from 300 to 1000 K. The modes and the stiffness are kept as at 0 K, so a real crystal's coefficient usually rises further when hot.", "At 300 K the coefficient is the mean Grüneisen parameter, 0.86, times the heat capacity, 1.90 J/(K cm³), over three times the bulk modulus, 74.1 GPa by Reuss's bound, all at the volume that zero-point motion gives at 0 K. The first two multiply to the thermal pressure coefficient, by which the pressure rises at fixed volume: 1.63 MPa/K.", "The lowest third of the modes, at 89 cm⁻¹ on average and with 80% of their kinetic energy on Zn, have a Grüneisen parameter of −0.14, and add −0.4 × 10⁻⁶/K to the mean coefficient. For the middle third (230 cm⁻¹, 58% on Zn) those are 1.38 and 3.9, and for the highest (314 cm⁻¹, 87% on S) 1.48 and 3.9.", "Zero-point motion changes the static crystal's volume by +0.54%, and warming to 300 K by a further +0.36%. That takes the bulk modulus from the static crystal's 75.5 GPa to 73.1. The heat capacity at 300 K is 22.6 J/(K·mol of atoms) at constant volume, and 22.7 at constant pressure."]}, "run_times": {"this_calculation": ["The learned potential PET-MAD, relaxation (2 atoms): 8 s on 4 vCPUs (Intel Xeon).", "The learned potential PET-MAD, relaxation, and quasi-harmonic phonons in supercells (2-atom unit cell): 25 s on 4 vCPUs (Intel Xeon).", "Together these used 2.2 vCPU-minutes."]}}